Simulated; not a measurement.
{"formula": "UPuO4", "space_group": "R-3m", "property": "Bader charges", "method": {"name": "r²SCAN+U (U = 1 eV on uranium and 1 eV on Pu), with Bader's analysis of the density", "program": "our DFT code", "known_error": "In our tests on over 100 crystals, our DFT code's and VASP's mean charges of an element differed by 0.01 e in the median, and by about 0.3 e at most, in perchlorates, where our DFT code's match a calculation with all the electrons."}, "notes": ["A Bader charge is not an oxidation state: in a salt it's usually smaller, and in an alloy it also counts how the atoms share the space.", "Our own script averages the atoms' charges, and gives any maximum of the density on a bond between two like atoms of a non-metal or metalloid to those atoms.", "The values leave out spin–orbit coupling.", "The remaining notes are on the crystal's structure and ground state.", "The ground state's moments on uranium and plutonium are the spins alone, without the orbital moments that spin–orbit coupling brings. The real moments on uranium and plutonium, and their order, may be quite different, or they may vanish.", "An order of f orbitals can distort a crystal far more here than it really does.", "The ground state's two gaps alone don't show whether spin–orbit coupling has inverted the bands.", "In our tests on UO₂, CeO₂ and CeF₃, the gap in r²SCAN+U was about 1 to 3 eV too narrow (against the measured gaps in Chen and Kaltsoyannis, J. Phys. Chem. C 126, 11426, 2022; Lukens et al., Chemical Science, 2023; and Itoh et al., Journal of Luminescence, 2009).", "With spin–orbit coupling a gap in r²SCAN+U is usually too narrow, unless the bands are inverted, so it needn't be nearer the real one than the gap without.", "r²SCAN+U can choose the wrong magnetic order, or give one to a crystal that really has none."], "caution": "The crystal's structure or ground state is in some doubt; see the notes after the results.", "structure": {"cell": {"a": 3.903, "c": 18.386}, "sites": [["U", "3a", 0, 0, 0], ["Pu", "3b", 0, 0, 0.5], ["O", "6c", 0, 0, 0.1175], ["O", "6c", 0, 0, 0.3676]], "relaxed_in": "r²SCAN+U (U = 1 eV on uranium and 1 eV on Pu)", "starting_structure": "a calculated one from the Alexandria database"}, "values": {"mean_charges_e": {"U": 2.84, "Pu": 2.21, "O": -1.26}, "mean_basin_volumes_Å3": {"U": 14.8, "Pu": 16.9, "O": 12.3}}, "ground_state": {"method": "r²SCAN+U", "program": "our DFT code", "energy_above_hull_meV_per_atom": 6, "magnetic_order": "ferromagnetic", "kind_of_order_is_decided_in_this_method": false}, "notes_on_the_results": {"notes": ["The remaining notes are on the crystal's structure and ground state.", "The crystal lies 6 meV per atom above another structure of this formula, one from Alexandria in space group R-3m, which starts out like this one and relaxes to a lower minimum.", "An order of the f orbitals strains the crystal by up to 1.3% and shifts atoms by up to 0.02 Å, which is averaged out in the structure that is given."]}, "run_times": {"this_property": ["Our DFT code, r²SCAN+U single point with Bader charges (6 atoms, 500 k-points, spin-polarised): 1.9 min on 4 vCPUs (Intel Xeon)."]}}